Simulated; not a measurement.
{"formula": "Ca5(PO4)3F", "space_group": "P6_3/m", "property": "a first look at the mean thermal expansion and, from orthorhombic up, each axis's", "method": {"name": "quasi-harmonic phonons in a learned potential, starting from the crystal as relaxed in r²SCAN", "program": "the learned potential PET-OMat", "settings": {"potential": "PET-OMat"}, "run_in": "PET-OMat", "by_quantity": ["bulk modulus: PET-OMat, Reuss's bound at 300 K, on a structure that the potential relaxed and DFT didn't", "Grüneisen parameter: PET-OMat, quasi-harmonic to first order, on a structure that the potential relaxed and DFT didn't, at 300 K", "heat capacity: PET-OMat, quasi-harmonic to first order, at constant pressure, on a structure that the potential relaxed and DFT didn't, at 300 K", "linear thermal expansion: PET-OMat, quasi-harmonic to first order, on a structure that the potential relaxed and DFT didn't, at 300 K; a mean over directions", "mean linear thermal expansion: PET-OMat, quasi-harmonic to first order, on a structure that the potential relaxed and DFT didn't; a mean over directions"], "in_general": "The potential, not DFT, relaxes the crystal, whose phonons are calculated with it pulled and pushed. Grüneisen's relation gives the expansion, at the volume of 0 K. A potential's phonons can change erratically with strain. Which axis expands most is often wrong. The potential gives the forces and stresses. Our own scripts relax the crystal and take its compliance and force constants by finite differences, phonopy interpolates those, and the scripts sum over the modes.", "caveats": ["This first-order formula was chosen here over the full quasi-harmonic one because it matched measured expansions better, and this crystal may have been among those compared."]}, "caution": "Some of these results are doubtful; see the notes after them.", "structure": {"cell": {"a": 9.365, "c": 6.869}, "sites": [["Ca", "4f", "1/3", "2/3", 0.0009], ["Ca", "6h", 0.0053, 0.2478, 0.25], ["P", "6h", 0.3986, 0.3686, 0.25], ["O", "6h", 0.1576, 0.6727, 0.25], ["O", "6h", 0.5333, 0.1225, 0.25], ["O", "12i", 0.0856, 0.3415, 0.5696], ["F", "2a", 0, 0, 0.25]], "relaxed_in": "r²SCAN", "starting_structure": "a measured one from the Crystallography Open Database"}, "values": {"mean_linear_thermal_expansion_at_300_K_by_a_learned_potential_in_10⁻⁶/K": 13.4, "mean_linear_thermal_expansion_from_300_to_1000_K_by_a_learned_potential_in_10⁻⁶/K": 14.9, "mean_Grüneisen_parameter_at_300_K_by_a_learned_potential": 1.35, "thermal_pressure_coefficient_at_300_K_by_a_learned_potential_in_MPa/K": 3.11, "Reuss_bulk_modulus_at_300_K_by_a_learned_potential_in_GPa": "73.4 (and 81.9 at 0 K without vibrations)", "heat_capacity_at_constant_pressure_at_300_K_by_a_learned_potential_in_J/(K·mol_of_atoms)": 18.3, "thermal_expansion_along_a_at_300_K_by_a_learned_potential_in_10⁻⁶/K": 12.7, "thermal_expansion_along_b_at_300_K_by_a_learned_potential_in_10⁻⁶/K": 12.7, "thermal_expansion_along_c_at_300_K_by_a_learned_potential_in_10⁻⁶/K": 14.9}, "notes_on_the_results": {"notes": ["Thermal expansion, quasi-harmonic to first order, in the learned potential PET-OMat, which learned PBE. The potential itself relaxed the crystal, to 12.88 Å³ per atom, and every value here is for that structure, which DFT didn't relax. The phonons are on a dense mesh, with the crystal pulled and pushed a little. The axes are those of its cell in P6_3/m, with a = 9.50 and c = 6.92 Å. The values along them are very unsure: the length of our pulls alone can part two equivalent directions by 10 × 10⁻⁶/K, as it did when hcp Zr was treated as orthorhombic. It leaves out electrons, spins, defects, melting and other changes of phase, and any anharmonicity beyond the modes' shift with strain.", "At 300 K the mean linear coefficient is 13.4 × 10⁻⁶/K: 12.7 across c and 14.9 along c. The mean coefficient is 7.3 at 100 K, 11.8 at 200 K, 14.2 at 400 K, 14.7 at 500 K, 15.2 at 700 K and 15.5 at 1000 K, and averages 14.9 from 300 to 1000 K. The modes and the stiffness are kept as at 0 K, so a real crystal's coefficient usually rises further when hot.", "At 300 K the coefficient is the mean Grüneisen parameter, 1.35, times the heat capacity, 2.30 J/(K cm³), over three times the bulk modulus, 77.2 GPa by Reuss's bound, all at the volume that zero-point motion gives at 0 K. The first two multiply to the thermal pressure coefficient, by which the pressure rises at fixed volume: 3.11 MPa/K.", "The lowest third of the modes, at 141 cm⁻¹ on average and with 43% of their kinetic energy on O, have a Grüneisen parameter of 1.53, and add 6.7 × 10⁻⁶/K to the mean coefficient. For the middle third (298 cm⁻¹, 57% on O) those are 1.58 and 6.1, and for the highest (798 cm⁻¹, 71% on O) 0.35 and 0.6.", "If the cell were held, the thermal pressure would grow by 2.93 across c and 3.84 along c, in MPa/K. The compliances that turn that into strain, at the volume of 0 K, are S₁₁ + S₁₂ = 8.30, S₁₃ = −3.05 and S₃₃ = 8.54 per TPa.", "Zero-point motion changes the static crystal's volume by +0.94%, and warming to 300 K by a further +0.77%. That takes the bulk modulus from the static crystal's 81.9 GPa to 73.4. The heat capacity at 300 K is 18.0 J/(K·mol of atoms) at constant volume, and 18.3 at constant pressure."], "on_the_method": {"caveats": ["The phonons are on a dense mesh, with the crystal pulled and pushed a little. The axes are those of its cell in P6_3/m, with a = 9.50 and c = 6.92 Å. The values along them are very unsure: the length of our pulls alone can part two equivalent directions by 10 × 10⁻⁶/K, as it did when hcp Zr was treated as orthorhombic. It leaves out electrons, spins, defects, melting and other changes of phase, and any anharmonicity beyond the modes' shift with strain."]}}, "run_times": {"this_calculation": ["The learned potential PET-OMat, relaxation (42 atoms): 13 s on 4 vCPUs (Intel Xeon).", "The learned potential PET-OMat, relaxation, and quasi-harmonic phonons in supercells (42-atom unit cell): 3.4 min on 16 vCPUs (Intel Xeon).", "Together these used 56 vCPU-minutes."]}}